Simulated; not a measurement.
{"property": "adsorption energy", "adsorbate": "S", "adsorbate_name": "sulfur atom", "adsorbate_formula": "S", "surface": "Ru(0001), with a full layer of H in fcc hollows", "series": ["Adsorption of single atoms on Ru(0001), with a full layer of H in fcc hollows, changing the element", "Adsorption of S on Ru(0001), changing how the surface is ended"], "definition": "The energy of the slab with one adsorbate, less those of the relaxed clean slab and the free adsorbate, so that a negative one means binding. It has no zero-point, thermal or spin–orbit term.", "method": "Plane-wave PAW DFT, with a dipole correction and Gaussian smearing of 0.2 eV, extrapolated to none. r²SCAN+rVV10 relaxed the slabs at a cutoff of 570 eV with a shifted 2×2 mesh, and their energies are single points with a shifted 3×3 mesh. rev-vdW-DF2, vdW-DF2 and RPBE each relaxed the lowest structure and its references again, with no search of its own (so a looser form may be lower in it) and with the slab scaled to its own lattice, at 510 eV (570 for vdW-DF2). The free adsorbate is in a box, at Γ with 0.01 eV of smearing. The DFT code's cutoffs are the middle of a smooth edge, and its single points have its search for lower electronic states. The slab's runs have no spin, and that with the adsorbate was tested for a magnetic state.", "slab": "The slab was cut from the bulk crystal, with 4 atomic layers. The lowest 2 are held at the bulk's places. Its cell has 64 Ru and 16 H, and one adsorbate on one side, which is 0.99 per nm².", "search": "The learned potential PET-MAD with D3 and another learned potential proposed poses from 128 starts and 8 further moves. DFT took a few steps in 6 trials, and went on to relax 2. The search didn't look for reactions with the surface or for sites beneath it, which may lie lower. Starts were put in contact, so a barrier may lie between the gas and a structure here.", "known_errors": "This sort of face wasn't checked against measurements. On others r²SCAN+rVV10 mostly bound small adsorbates too strongly, with mean errors of 23% for atoms, radicals and CO on bare metals, 31% for other molecules there and 41% on bare conducting compounds. Against the RPA on its own structures, on Cu, Ru, Mo and TiN, r²SCAN+rVV10 bound molecules more strongly by 0.42 eV on average (44%, in 38 cases), and atoms and radicals by 0.45 eV (12%, in 17). rev-vdW-DF2 did so by 21% and 13%. In 70 random cases, two searches that were at least as thorough as this one differed by over 0.05 eV in five (by up to 1.2 eV, or about 50%), and in a sixth only one of them found a minimum with the molecule whole. So a lower structure is missed in a few per cent or more. In 25 cases, 1.3 to 2 times the area moved the energy by 0.02 eV on average (1%), and 0.19 at most. On ten metallic faces two more held layers moved CO's and O's energies by 0.06 eV on average (2%), and by 0.13 at most.", "adsorption_energy_eV": {"r²SCAN+rVV10": -4.34, "rev-vdW-DF2": -4.3, "vdW-DF2": -3.32, "RPBE": -3.74}, "in_r²SCAN+rVV10": {"geometry": {"about": "A bond here is a distance within 0.4 Å of the sum of two covalent radii, or 0.3 Å with H.", "binding": "It is bonded to 3 Ru of the surface, in a hollow with an atom of the next layer beneath it. Within the slab 3 Ru–H bonds formed.", "bonds_to_the_surface": {"adsorbate S to surface Ru (which had 3 H among its neighbours)": {"ang": [2.3, 2.3, 2.3], "bond_index_ICOBI": [0.58, 0.58, 0.58]}}, "height_of_its_lowest_S_over_the_outermost_Ru_ang": 1.8, "largest_move_in_the_slab_but_for_H_ang": {"Ru": 0.13}, "shortest_distance_to_its_periodic_images_ang": 10.79}, "parts_of_the_energy_eV": {"straining_the_slab": 1.24, "joining_the_two_in_those_shapes": -5.58}, "rVV10's_term_within_the_whole_eV": -0.21, "bader_charges_e": {"net_on_the_adsorbate's_atoms": -0.37, "at_its_closest_bonds_before_and_after": {"surface Ru (which had 3 H among its neighbours)": [0.21, 0.28]}}, "work_function_clean_and_covered_eV": [5.08, 5.05], "d_band_centre_of_the_clean_site_from_the_fermi_level_eV": {"Ru": -1.82}, "moments_muB": {"free_adsorbate": 2.0, "clean_slab": 0.0, "slab_with_the_adsorbate": 0.0, "of_which_on_the_adsorbate_by_hirshfeld": 0.0}, "vibrations": {"about": "Harmonic and unscaled. The slab is fixed but for atoms bonded to the adsorbate (unless 6.5 or more times as heavy as their partner), so some modes are partly the slab's. The zero-point change is with all of it fixed. The adsorbed list has only modes with over 12% of their kinetic energy on the adsorbate. Modes against the surface are rough, and those under 100 cm⁻¹ aren't listed.", "adsorbed_per_cm": [394], "change_of_zero_point_energy_on_adsorption_eV": 0.05}, "other_relaxed_structures": [{"binding": "It is bonded to 1 H and 3 Ru of the surface. Within the slab 2 Ru–H bonds opened.", "closest_bonds": ["adsorbate S to surface Ru (which had 3 H among its neighbours), 2.35 Å", "adsorbate S to surface Ru (which had 3 H among its neighbours), 2.35 Å"], "energy_from_the_same_zero_eV": -4.07}], "structure": {"about": "In Å, from the slab's nearest atom, with z along the outward normal.", "cell_ang": [[10.788, 0.0, 0.0], [-5.394, 9.343, 0.0], [0.0, 0.0, 24.0]], "adsorbate": ["S 1.34 -0.77 1.70"], "nearest_atoms_of_the_slab": ["Ru 0.00 0.00 0.00", "Ru 1.35 -2.33 0.00", "Ru 2.69 0.00 0.00", "H 1.34 -0.77 -1.11", "H 2.72 1.58 0.92", "H -0.01 -3.15 0.92", "H 2.69 -3.15 0.92", "H 4.07 -0.75 0.92", "H -1.39 -0.75 0.92", "H -0.04 1.58 0.92", "Ru 4.08 -2.35 -0.12", "Ru 1.35 2.39 -0.11", "Ru -1.40 -2.36 -0.11"]}}, "as_the_other_functionals_relaxed_it": {"rev-vdW-DF2": {"lattice_longer_by_percent": 0.5, "bond_from_its_S_to_Ru_ang": 2.31}, "vdW-DF2": {"lattice_longer_by_percent": 3.6, "bond_from_its_S_to_Ru_ang": 2.37}, "RPBE": {"lattice_longer_by_percent": 1.4, "bond_from_its_S_to_Ru_ang": 2.32}}, "orbital_levels_from_the_vacuum_eV": {"about": "An empty level within 1.2 eV of the vacuum is left out.", "r²SCAN+rVV10": {"free_adsorbate": {"highest_filled": -6.37, "lowest_empty": -5.07}}}, "runs_below": "They are those on the slab with its adsorbate, and any that ran out of memory. The references' had like inputs, and are left out with their warnings. The first steps were stopped after six on purpose, which the DFT code can call a failure.", "run_times": ["relaxations with a learned potential, and not DFT (81 atoms): 9 s on one shared H100.", "search for poses with the learned potential PET-MAD-S 1.6.0 and D3 (81 atoms): 456 s on 16 vCPUs (AMD EPYC).", "r²SCAN+rVV10 first steps from several poses in the DFT code, 2 runs (81 atoms): 237 to 459 s each on 8 vCPUs (AMD EPYC).", "r²SCAN+rVV10 forces at displaced structures, for vibrations, in the DFT code (81 atoms): 2,584 s on 8 vCPUs (Intel Xeon).", "r²SCAN+rVV10 single point (81 atoms): 2,185 s on 16 vCPUs (Intel Xeon).", "r²SCAN+rVV10 single point (81 atoms): 239 s on 8 vCPUs (AMD EPYC).", "rev-vdW-DF2 relaxation (81 atoms): 158 s on 8 vCPUs (Intel Xeon).", "rev-vdW-DF2 single point (81 atoms): 182 s on 8 vCPUs (Intel Xeon).", "vdW-DF2 relaxation (81 atoms): 232 s on 8 vCPUs (Intel Xeon).", "vdW-DF2 single point (81 atoms): 257 s on 8 vCPUs (Intel Xeon).", "RPBE relaxation (81 atoms): 71 s on 8 vCPUs (AMD EPYC).", "RPBE single point (81 atoms): 255 s on 8 vCPUs (Intel Xeon)."]}